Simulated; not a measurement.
{"formula": "SrPdO3", "space_group": "R-3c", "property": "refractive index and optical absorption", "method": {"name": "r²SCAN by independent particles, moved to HSE06's gap, without excitons, local fields, phonons or spin–orbit coupling", "program": "dft", "known_error": "In our tests on 54 crystals with direct gaps over 1.2 eV, it missed the refractive index measured below the gap by 3% on average, while Abbe numbers were about a quarter too high, and absorption near the edge was often only half the measured."}, "notes": ["The onsets share the error of HSE06's gap. We have no test on such crystals, and in our tests on nine compounds of Pd, Pt or Ir without moments, none an oxide, fluoride or chloride, HSE06 missed the measured gap by 0.3 eV on average, either way.", "Coordinates of k are in the reciprocal axes of the conventional cell."], "caution": "Some of these results are doubtful; see the notes after them.", "values": {"refractive_index_at_long_wavelengths": 3.81, "electronic_permittivity": 14.5, "refractive_index_at_589_nm": 5.41, "refractive_index_at_589_nm_by_polarisation": {"across c": 5.54, "along c": 5.17}, "birefringence_at_long_wavelengths": 0.182, "birefringence_at_589_nm": 0.366, "abbe_number": null, "onset_of_direct_absorption_at_1_per_μm_eV": 1.23, "onset_above_band_gap_eV": 0.12, "onset_of_direct_absorption_at_10_per_μm_eV": 1.52, "direct_absorption_at_589_nm_per_μm": 73, "efficiency_of_an_ideal_solar_cell_0.5_μm_thick_by_direct_absorption_percent": 29.7}, "structure": {"cell": {"a": 5.69, "c": 13.19}, "sites": [["Sr", "6a", 0, 0, 0.25], ["Pd", "6b", 0, 0, 0], ["O", "18e", 0.4249, 0, 0.25]], "relaxed_in": "r²SCAN", "starting_structure": "a calculated one from the Open Quantum Materials Database"}, "ground_state": {"method": "r²SCAN", "program": "dft", "energy_above_hull_meV_per_atom": 55, "magnetic_order": "none"}, "notes_on_the_results": {"notes": ["Every transition is moved up by 0.86 eV, which makes the least direct gap 1.11 eV, as in HSE06. That is also its band gap.", "The transition across r²SCAN's least direct gap, at the zone-boundary point k = (0, 0.5, 1), is forbidden or nearly so: its Kane energy 2|p|²/m is under 0.01 eV. No transition at that point up to 3.0 eV higher has a mean Kane energy of 1 eV.", "Some polarisation reaches 1 per μm at 1.18 eV, and at 1.32 eV all of them do, a spread of 0.14 eV. By axis, it is first reached at 1.18 eV across c and 1.32 eV along c.", "Up to 8 eV, the mean ε₂, smoothed by 0.1 eV, has peaks of 32 at 2.2 eV and 9.1 at 4.7 eV.", "Light of 589 nm lies above the direct gap, so the index there is the real part of a complex one, which we haven't tested and which can change fast with the wavelength. The mean index doesn't rise from 656 nm to 486, where it is 4.84 and 2.50, so it has no Abbe number.", "Sunlight (AM1.5G) offers 44.1 mA/cm² above the band gap of 1.11 eV, of which a film 500 nm thick on a mirror, with no reflection at its front, absorbs 39.9. With only the radiative loss of a perfect absorber with that gap, a film's efficiency would be 29.7%. That is as uncertain as the absorption near the edge.", "The shift exceeds the gap that it corrects, so the strength of the absorption near the edge is uncertain.", "The remaining notes are on the crystal's structure and ground state.", "Another structure of this formula, one from OQMD in space group C222_1, lies 46 meV per atom below the crystal.", "In r²SCAN, a gap as narrow as this crystal's is often half the real one, or less."]}, "run_times": {"this_property": ["HSE06 single point with band energies (10 atoms, 5×5×5 k-mesh, bands at 2 k-points): 27 s on 16 vCPUs (Intel Xeon).", "r²SCAN single point with independent-particle optics (10 atoms, 7×7×7 k-mesh, 95 bands, k·p interpolation between the k-points): 40 s on 4 vCPUs (Intel Xeon).", "r²SCAN single point with independent-particle optics (10 atoms, 7×7×7 k-mesh, 1 k-point for the optics, 33 empty bands): 14 s on 4 vCPUs (Intel Xeon).", "Together these used 11 vCPU-minutes."]}}